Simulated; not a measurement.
{"property": "binding of a point defect to a dislocation", "host": "Si", "host_structure": "diamond-cubic", "dislocation": "Frank partial of vacancy type", "burgers_vector": "1/3⟨111⟩, 3.14 Å long", "line": "⟨110⟩", "fault_plane": "{111}", "form": "5/7 ring, with every atom fourfold (rings as seen along the line), which in r²SCAN lies 0.07 eV/Å above the lowest form found", "defect": "interstitial Li", "series": ["Interstitials at the Frank partial of vacancy type in Si, by defect", "Interstitial Li at the dislocations of Si, by dislocation", "Interstitial Li at the Frank partial of vacancy type in diamond-cubic elements, by host"], "definition": "The defect's energy in the perfect crystal less that at its best place found at the core, each over the same cell without it, so that a positive value means attraction. The defect is defined by the atoms added and removed, and may take any shape. The main value has the Fermi level at the middle of each method's own gap, and on each side the charge that HSE06 makes stable there, among those found. The cores' own bands keep their filling.", "cell": "A periodic cell of 616 atoms, 15.4 Å long along the line, has two straight dislocations of opposite sign, joined by a ribbon of intrinsic stacking fault. Each lies 16 Å from the nearest other, and the cell was strained to cancel its mean stress, except along the line. One dislocation takes the defect.", "method": "Plane-wave PAW DFT in our DFT code, at 0 K, with no vibrations or spin–orbit coupling. Every run has a cutoff of 330 eV (the middle of its fade, and below the program's default for many elements) and Gaussian smearing of 0.01 eV. r²SCAN relaxed the structures, at its own lattice. The values in HSE06 and a dielectric-dependent r²SCAN hybrid (8.5% exact exchange, which is 1/ε∞ in r²SCAN) are single points on those. Each supercell's energy follows our DFT code's search for lower electronic states, magnetic ones included. The reference is a perfect supercell of 576 atoms with the same length along the line. Forces are under 0.02 eV/Å, at the k-point (¼, ¼, ¼). Charged cells have Kumagai and Oba's correction, with r²SCAN's static permittivity (a mean of 11.7), and the two cells are aligned by the potential at the atoms farthest from the cores. A charge counts only where our own test finds its carriers bound to the defect, and not spread through the cell or along a core. A carrier that only a hybrid's own relaxation would trap is missed.", "search": "At the core the learned potential PET-MAD made 96 relaxations, from unlike hollows and other places and from random leaps. At each charge of the main search another learned potential relaxed 76 starts. In 40 more in all, the interstitial had changed places with a near atom. DFT relaxed 10 structures: the lowest of those, and at other charges its own lowest, and some for their likeness to the crystal's best. The perfect crystal was searched likewise, with 2 in DFT.", "known_errors": "This kind of calculation missed its small check against measurements. In Si, r²SCAN binds neutral O 44% and neutral B 90% more strongly than measured, and neutral Au 53% more weakly, though measurements average over sites. A weaker check of sites, mostly against images of nitride alloys, passed with 9 of 10: in eight cases in GaN, AlN and diamond (four from one experiment) r²SCAN puts the solute on the observed side of the core, as its size alone would, and in GaN it picks the dislocation that gathers more Al, but not the one that gathers more Mg. Binding energies in other hosts, and the charge levels, are unchecked. In 15 repeats, a cell with 1.8 times the atoms changed r²SCAN's binding by 0.025 eV (3%) on average, and by up to 0.08 eV (20%) for a charged dopant in GaAs. In 5, a longer line changed it by 0.016 eV (1%) on average. In 29 random cases, two searches from different seeds, one twice as wide and neither with exchanges of atoms, gave main values within 0.05 eV in 25. For a vacancy and an interstitial in SiC they differed by 0.6 and 0.7 eV (19 and 66%). In 6 cases the energy at some charge differed by over 0.1 eV, so the other charges and the levels are less sure. On 67 bindings in 14 semiconductors, r²SCAN in VASP differed by 0.024 eV (2%) on average, and at most by 0.18 eV (43%), for Cu in InP. That leaves out five in which VASP ended in another spin state, and those in which it gave no value. In 58 tests of r²SCAN, PBEsol and RPBE on small cells, these settings gave forces within 0.5% of those at 600 eV with the default cores.", "charge": {"at_the_core": 1, "in_the_perfect_crystal": 1}, "binding_energy_eV": {"r²SCAN": 0.25, "HSE06": 0.24, "dielectric-dependent r²SCAN hybrid": 0.24}, "agreement": "All find attraction. They span 0.01 eV, or 4% of their mean size.", "by_charge": {"+1": {"r²SCAN at the core": "9 Si at 2.47–2.90 Å, 0.0 μB", "r²SCAN in the perfect crystal": "10 Si at 2.44–2.75 Å, 0.0 μB", "binding_eV": {"r²SCAN": 0.25, "HSE06": 0.24}}, "0": {"r²SCAN at the core": "leaves electrons in a band", "r²SCAN in the perfect crystal": "leaves electrons in a band"}}, "charge_levels": {"about": "Transitions between the charges that count, in eV above the perfect crystal's valence edge, so with no shallow, hydrogen-like ones. HSE06 has only the charges that r²SCAN makes stable, or nearly so, in or near its gap, at the core or in the crystal. The core's are given only within the window in which the clean core stays neutral, as judged by the clean array's bands and by opening a bond to trap two carriers.", "r²SCAN": {"crystal's_gap": 0.77, "in_the_perfect_crystal": "none found", "window": [0.15, 0.54], "at_the_core": "none found", "binding_eV_with_the_Fermi_level_at_the_window's_ends": [0.25, 0.25]}, "HSE06": {"crystal's_gap": 1.15, "in_the_perfect_crystal": "none found", "window": [0.17, 0.92], "at_the_core": "none found", "binding_eV_with_the_Fermi_level_at_the_window's_ends": [0.24, 0.24]}}, "by_place": {"about": "r²SCAN's binding at each unlike place that it relaxed, with the charge +1 there and in the perfect crystal.", "columns": ["x from the core's middle (Å)", "y", "the clean site's volume (% over the crystal's)", "nearest atoms", "binding (eV)"], "rows": [[-0.4, -2.1, 1.3, "9 Si at 2.47–2.90 Å", 0.25], [0.4, -2.5, 2.2, "9 Si at 2.49–2.97 Å", 0.23], [3.9, 1.3, 6.5, "11 Si at 2.54–3.15 Å", 0.17], [2.7, 5.1, 4.6, "10 Si at 2.45–2.90 Å", 0.1], [-5.2, 0.1, -7.9, "10 Si at 2.37–2.76 Å", 0.03]]}, "structures_in_r²SCAN": {"about": "Of the main states. Atoms are given in Å from the guest, with z along the line, and at the core y normal to {111}. The crystal's nearest neighbours are 2.36 Å apart. An interstitial's clean site is the six nearest atoms of the clean cell. A Löwdin charge depends on its basis, and suits only a comparison of the two places.", "clean_core": {"period_ang": 3.85, "in_7.70_ang_of_line": {"rings_of_3_4_5_or_7_atoms": {"5": 4, "7": 6}, "atoms_without_their_four_usual_neighbours": {}}, "shortest_and_longest_bonds_ang": {"Si–Si": [2.26, 2.56]}, "least_and_greatest_bond_angle_deg": [85, 134]}, "at_the_core": {"ang_from_the_core's_middle": 2.2, "side": "level with its middle", "clean_site's_Voronoi_volume_percent_over_the_crystal's": 1.3, "electron's_potential_energy_at_the_clean_site_over_the_far_atoms'_eV": 0.0, "nearest_atoms": "9 Si at 2.47–2.90 Å", "host_atoms_that_moved_over_0.3_bonds": 0, "Lowdin_charge_e": 0.74, "moment_added_to_the_cell_muB": 0.0, "charge_correction_eV": 0.06, "atoms": ["Li 0.00 0.00 0.00", "Si -1.56 0.28 1.89", "Si -1.50 0.30 -2.06", "Si 2.15 -1.35 -0.53", "Si 0.00 -2.61 -0.33", "Si 2.24 1.19 -0.81", "Si 0.17 2.01 -1.75", "Si -2.70 0.74 -0.10", "Si -1.22 -2.02 1.64", "Si 0.13 1.97 2.13", "Si -1.21 -2.00 -2.22", "Si -0.42 3.23 0.14", "Si 2.18 1.18 3.04", "Si -2.70 3.01 -0.02", "Si 3.22 2.21 1.19", "Si 3.24 -2.06 1.44", "Si 2.07 -1.29 3.34"]}, "in_the_perfect_crystal": {"nearest_atoms": "10 Si at 2.44–2.75 Å", "host_atoms_that_moved_over_0.3_bonds": 0, "Lowdin_charge_e": 0.75, "moment_added_to_the_cell_muB": 0.0, "charge_correction_eV": 0.07, "atoms": ["Li 0.00 0.00 0.00", "Si 1.15 -0.81 -1.99", "Si 0.00 2.44 0.00", "Si -2.30 -0.81 0.00", "Si 1.15 -0.81 1.99", "Si -2.24 1.58 0.00", "Si 1.12 1.58 -1.94", "Si -1.12 -1.59 -1.94", "Si 1.12 1.58 1.94", "Si -1.12 -1.59 1.94", "Si 2.24 -1.59 0.00"]}}, "run_times": ["r²SCAN relaxation of the host alone in the dipole's cell, with a search for lower electronic states, in our DFT code (616 atoms): 462 s on 32 vCPUs (AMD EPYC).", "a search of a defect's sites and shapes, with the learned potential PET-MAD, 2 runs (576 to 616 atoms): 196 to 298 s each on 16 vCPUs (AMD EPYC, Intel Xeon).", "r²SCAN relaxation of the defect in the dipole's cell, with a search for lower electronic states, in our DFT code, 10 runs (617 atoms): 28 to 58 s each on one H100.", "relaxations with a learned potential, and not DFT, 10 runs (577 to 617 atoms): 4 to 17 s each on one shared H100.", "HSE06 single point of the defect in the dipole's cell, with a search for lower electronic states, in our DFT code, 2 runs (617 atoms): 53 to 57 s each on one H100.", "HSE06 single point of the host alone in the dipole's cell, with a search for lower electronic states, in our DFT code (616 atoms): 51 s on one H200.", "r²SCAN relaxation of carriers that the clean core traps, in the dipole's cell, with a search for lower electronic states, in our DFT code, 2 runs (616 atoms): 401 to 707 s each on 32 vCPUs (AMD EPYC).", "dielectric-dependent r²SCAN hybrid single point of the defect in the dipole's cell, with a search for lower electronic states, in our DFT code (617 atoms): 67 s on one H100.", "dielectric-dependent r²SCAN hybrid single point of the host alone in the dipole's cell, with a search for lower electronic states, in our DFT code (616 atoms): 67 s on one H200.", "r²SCAN relaxation of the host alone in the perfect supercell, with a search for lower electronic states, in our DFT code (576 atoms): 321 s on 32 vCPUs (AMD EPYC).", "r²SCAN relaxation of the defect in the perfect supercell, with a search for lower electronic states, in our DFT code, 2 runs (577 atoms): 25 to 32 s each on one H100.", "HSE06 single point of the defect in the perfect supercell, with a search for lower electronic states, in our DFT code (577 atoms): 47 s on one H100.", "HSE06 single point of the host alone in the perfect supercell, with a search for lower electronic states, in our DFT code (576 atoms): 47 s on one H100.", "dielectric-dependent r²SCAN hybrid single point of the defect in the perfect supercell, with a search for lower electronic states, in our DFT code (577 atoms): 60 s on one H100.", "dielectric-dependent r²SCAN hybrid single point of the host alone in the perfect supercell, with a search for lower electronic states, in our DFT code (576 atoms): 56 s on one H200."]}